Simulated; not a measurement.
{"formula": "SrZn2Ti2O7", "space_group": "Imm2", "property": "piezoelectric response", "method": {"name": "r²SCAN, from the Berry phases and stresses of strained cells, the Born charges and the vibrations at Γ, at 0 K", "program": "dft", "known_error": "In our tests of r²SCAN on three crystals like wurtzite, d₃₃ was 2 to 20% from the measured one, and a soft crystal's coefficients, or those whose electrons' and atoms' parts largely cancel, can be much further off."}, "notes": ["The coefficients are the independent ones of one domain, in Voigt's notation, with x along a and y in the plane of a and b. e is for a held strain, and d for a free crystal. Both change sign in the inverted crystal.", "The remaining notes are on the crystal's structure and ground state.", "The gap in r²SCAN is typically 20 to 30% too narrow, by our tests."], "structure": {"cell": {"a": 3.667, "b": 16.133, "c": 4.933}, "sites": [["Sr", "2a", 0, 0, 0], ["Zn", "4d", 0, 0.2736, 0.4591], ["Ti", "4d", 0, 0.3876, 0.9656], ["O", "2b", 0, 0.5, 0.8488], ["O", "4d", 0, 0.1179, 0.3637], ["O", "4d", 0, 0.2668, 0.8646], ["O", "4d", 0, 0.3928, 0.3286]], "relaxed_in": "r²SCAN", "starting_structure": "a calculated one from the Alexandria database"}, "values": {"largest_longitudinal_e_C_per_m2": 1.44, "largest_longitudinal_d_pC_per_N": 22.7, "largest_shear_d_pC_per_N": 20.7, "size_of_hydrostatic_d_pC_per_N": 9.5, "largest_longitudinal_g_mV_m_per_N": 176, "largest_thickness_coupling_k2_percent": 15.9, "largest_shear_thickness_coupling_k2_percent": 9.5, "largest_clamped_film_e31f_C_per_m2": 1.33, "largest_harvesting_figure_GPa": 15.8, "e_C_per_m2": {"e15": 0.89, "e24": 0.82, "e31": -0.3, "e32": 0.15, "e33": 1.44}, "d_pC_per_N": {"d15": 16.4, "d24": 14.7, "d31": -6.4, "d32": -6.7, "d33": 22.7}, "elastic_constants_GPa": {"C11": 194, "C12": 140, "C13": 83.3, "C22": 174, "C23": 97.6, "C33": 116, "C44": 55.8, "C55": 54.5, "C66": 82.3}}, "ground_state": {"method": "r²SCAN", "program": "dft", "energy_above_hull_meV_per_atom": 56, "magnetic_order": "none"}, "notes_on_the_results": {"notes": ["The longitudinal e is largest in size along c, at +1.44 C/m². Of that, −0.80 comes from the electrons with the atoms held, and +2.24 from the atoms' shifts.", "A plate's most nearly longitudinal thickness vibration has a coupling k² of up to 15.9%, with the plate's normal along c. Along it, the static permittivity with the cell held is 10.7, and the stiffness against stretching is 116 GPa. A shear thickness vibration's k² is up to 9.5%, with the normal along (x, y, z) = (0.66, 0.00, 0.75). Its motion is along (x, y, z) = (−0.66, 0.00, 0.75), with an e of 0.70 C/m² in size and a stiffness at zero field of 33.0 GPa. The static permittivity along that normal is 16.2.", "In a film that its substrate holds in the plane, the transverse coefficient e₃₁,f, which is the charge on its faces for a stretch in the plane, is up to 1.33 C/m² in size, with the film's normal along c. With that normal, e₃₁,f is −1.33 C/m² for a stretch along (x, y, z) = (1.00, 0.00, 0.00), against −1.07 for one across that. Of the −1.33, +0.94 comes from the electrons with the atoms held, and −2.27 from the atoms' shifts. The harvesting figure e₃₁,f²/ε is up to 15.8 GPa, with the normal along c, where the film's relative permittivity is 12.8.", "In size, the largest longitudinal d is 22.7 pC/N, along c. The largest voltage coefficient g of a plate with electrodes on its faces, which is d over the free crystal's permittivity, both along its normal, is 176 mV m/N, along c. The largest shear coefficient of any cut is 20.7 pC/N in size, with the field along (x, y, z) = (0.00, 0.71, 0.71), and the shear in a plane that contains the field. The hydrostatic coefficient, which is the polarisation that an equal pressure on all sides gives, is 9.5 pC/N in size. For a field along the polar axis, in whichever sense gives the larger result, the least of the three principal strain coefficients is −6.7 pC/N."]}, "run_times": {"this_property": ["r²SCAN DFPT Γ-point phonons, permittivity and Born charges with their ground state (12 atoms, 72 k-points, further k-points of its own for the field's response): 28 s on 16 vCPUs (Intel Xeon).", "r²SCAN single point with Berry-phase polarisation, 4 runs (12 atoms, 7×7×7 k-mesh): 21 to 31 s each on 4 vCPUs, summing to 1.8 min.", "r²SCAN single point with Berry-phase polarisation, 3 runs (12 atoms, 7×7×7 k-mesh): 12 to 28 s each on 16 vCPUs (Intel Xeon), summing to 55 s.", "Together these used 29 vCPU-minutes."]}}